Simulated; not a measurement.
{"formula": "CeVO4Cl", "space_group": "C2/m", "property": "electric field gradients and quadrupole couplings", "method": {"name": "r²SCAN", "program": "dft", "known_error": "In our tests on 74 crystals, 83 quadrupole couplings of various elements lay typically 10% from the measured ones, and within 25% four times in five, though small ones can be far off."}, "notes": ["The gradients are for atoms at rest. Vzz is the tensor's principal value of largest size. A coupling is the size of eQVzz/h, for the isotope's tabulated quadrupole moment Q (Stone, IAEA, INDC(NDS)-0833, 2021). A site's number counts its element's sites in the structure's order.", "Spin–orbit coupling is left out, which can move the gradients at and beside Ce. In our tests it moved some heavy elements' by next to nothing, and Bi's in Bi₂Se₃ by over half.", "The remaining notes are on the crystal's structure and ground state.", "The gap in r²SCAN is typically 20 to 30% too narrow, by our tests."], "caution": "Some of these results are doubtful; see the notes after them.", "values": {"sites": {"Ce": {"Vzz_1e21_V_per_m2": 4.54, "asymmetry": 0.76}, "V": {"Vzz_1e21_V_per_m2": 4.74, "asymmetry": 0.15, "isotope": "51V", "quadrupole_coupling_size_MHz": 5.96, "highest_NQR_line_MHz": 1.27}, "O1": {"Vzz_1e21_V_per_m2": -2.48, "asymmetry": 0.99, "isotope": "17O", "quadrupole_coupling_size_MHz": 1.53, "highest_NQR_line_MHz": 0.407}, "O2": {"Vzz_1e21_V_per_m2": 2.67, "asymmetry": 0.73, "isotope": "17O", "quadrupole_coupling_size_MHz": 1.66, "highest_NQR_line_MHz": 0.458}, "O3": {"Vzz_1e21_V_per_m2": -3.36, "asymmetry": 0.38, "isotope": "17O", "quadrupole_coupling_size_MHz": 2.08, "highest_NQR_line_MHz": 0.607}, "Cl": {"Vzz_1e21_V_per_m2": -4.57, "asymmetry": 0.98, "isotope": "35Cl", "quadrupole_coupling_size_MHz": 9.02, "highest_NQR_line_MHz": 5.19}}}, "structure": {"cell": {"a": 10.136, "b": 7.108, "c": 6.718, "beta": 106.1}, "sites": [["Ce", "4i", 0.2341, 0, 0.1277], ["V", "4i", 0.3628, 0, 0.7291], ["O", "4i", 0.2851, 0, 0.4725], ["O", "4i", 0.4654, 0, 0.2243], ["O", "8j", 0.1917, 0.3145, 0.1453], ["Cl", "4i", 0.0165, 0, 0.7661]], "relaxed_in": "r²SCAN", "starting_structure": "a calculated one from the Alexandria database"}, "ground_state": {"method": "r²SCAN", "program": "dft", "energy_above_hull_meV_per_atom": 0, "magnetic_order": "none"}, "notes_on_the_results": {"notes": ["By Löwdin's projections, Cl's p orbital along the axis of Vzz holds 1.86 electrons, and the two across it 1.75 each on average. These counts move charge from anions to cations, so they compare only between sites with like neighbours, and to about 0.03 electron. In our tests an imbalance of under 0.2 electron followed the gradient poorly.", "Where the asymmetry is near 1, Vzz's sign and axis say little."]}, "run_times": {"this_property": ["r²SCAN single point with electric field gradients (14 atoms, 180 k-points): 20 s on 16 vCPUs (Intel Xeon).", "r²SCAN single point (14 atoms, 180 k-points): 14 s on 16 vCPUs (AMD EPYC).", "Together these used 9.1 vCPU-minutes."]}}